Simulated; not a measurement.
{"formula": "HfV2Pd9", "space_group": "P4/mmm", "property": "electric field gradients and quadrupole couplings", "method": {"name": "r²SCAN", "program": "our DFT code", "known_error": "These runs use our DFT code's usual PAW data, as the ground state did."}, "notes": ["The gradients are for atoms at rest. Vzz is the tensor's principal value of largest size. A coupling is the size of eQVzz/h, for the isotope's tabulated quadrupole moment Q (Stone, IAEA, INDC(NDS)-0833, 2021). A site's number counts its element's sites in the structure's order.", "Spin–orbit coupling is left out, which can move the gradients at and beside Hf. In our tests it moved some heavy elements' by next to nothing, and Bi's in Bi₂Se₃ by over half.", "The gradients are those of the magnetic state, whose order, uneven filling of the orbitals or slight distortion can give a site a gradient or an asymmetry that the structure's symmetry forbids. Where it makes a site's atoms differ, the largest is given. An NQR line leaves out the hyperfine field of that order, which would split it.", "The remaining notes are on the crystal's structure and ground state.", "r²SCAN can give a metal moments that are too large, or that the real one lacks, and can choose the wrong order."], "caution": "Some of these results are doubtful; see the notes after them.", "structure": {"cell": {"a": 3.924, "c": 11.714}, "sites": [["Hf", "1a", 0, 0, 0], ["V", "2g", 0, 0, 0.3397], ["Pd", "1c", 0.5, 0.5, 0], ["Pd", "2e", 0, 0.5, 0.5], ["Pd", "2h", 0.5, 0.5, 0.3348], ["Pd", "4i", 0, 0.5, 0.1709]], "relaxed_in": "r²SCAN", "starting_structure": "a calculated one from the Alexandria database"}, "values": {"sites": {"Hf": {"Vzz_1e21_V_per_m2": -1.67, "asymmetry": 0.0, "isotope": "177Hf", "quadrupole_coupling_size_MHz": 136, "highest_NQR_line_MHz": 29.2}, "V": {"Vzz_1e21_V_per_m2": -0.28, "asymmetry": 0.0, "Vzz_axis": "along c", "isotope": "51V", "quadrupole_coupling_size_MHz": 0.347, "highest_NQR_line_MHz": 0.074}, "Pd1": {"Vzz_1e21_V_per_m2": -10.6, "asymmetry": 0.0, "isotope": "105Pd", "quadrupole_coupling_size_MHz": 169, "highest_NQR_line_MHz": 50.6}, "Pd2": {"Vzz_1e21_V_per_m2": -7.64, "asymmetry": 0.13, "isotope": "105Pd", "quadrupole_coupling_size_MHz": 122, "highest_NQR_line_MHz": 36.5}, "Pd3": {"Vzz_1e21_V_per_m2": -7.07, "asymmetry": 0.0, "isotope": "105Pd", "quadrupole_coupling_size_MHz": 113, "highest_NQR_line_MHz": 33.8}, "Pd4": {"Vzz_1e21_V_per_m2": -8.27, "asymmetry": 0.11, "isotope": "105Pd", "quadrupole_coupling_size_MHz": 132, "highest_NQR_line_MHz": 39.5}}}, "ground_state": {"method": "r²SCAN", "program": "our DFT code", "energy_above_hull_meV_per_atom": 4, "magnetic_order": "antiferromagnetic"}, "notes_on_the_results": {"notes": ["The gradient at Pd1, Pd2, Pd3 and Pd4 is what is left of large parts that cancel. In our repeats of gradients over 0.3 × 10²¹ V/m² that passed our other checks, our DFT code's and VASP's sizes differed by over a quarter at 3 of 36 sites of Pd.", "At Hf, Pd1, Pd2, Pd3 and Pd4, a coarser mesh of k-points may change the gradient by up to a quarter, or by 0.04 × 10²¹ V/m² where it is small."]}, "run_times": {"this_property": ["Our DFT code, r²SCAN single point with electric field gradients (24 atoms, 512 k-points, spin-polarised): 5.1 min on 16 vCPUs (Intel Xeon).", "Our DFT code, r²SCAN single point with electric field gradients on a coarser k-mesh as a check (24 atoms, 294 k-points, spin-polarised): 1.7 min on 16 vCPUs (Intel Xeon).", "Together these used 1.8 vCPU-hours."]}}